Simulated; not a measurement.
{"formula": "Ca2MgAu6", "space_group": "P-3m1", "property": "relaxed structure and formation energy", "method": {"name": "r²SCAN", "program": "dft", "known_error": "On alloys and other crystals with few anions or none in our tests, it missed measured formation enthalpies by 0.05 eV per atom and volumes by 1.5% on average. Its competing phases and elements may have used any of our builds. Put on one zero, their energies agreed within 0.13 meV per atom in nine of ten, but about one magnetic run in fifty ended in another state."}, "notes": ["A learned potential took the relaxation's first steps, and DFT finished it. No distortion of lower symmetry was looked for, except any that an order of spins or orbitals brings, so the crystal may be unstable against one.", "The values with spin–orbit coupling rest on a further run, with no atom moved. All the others leave it out.", "The hull is built from a list of measured and predicted phases of these elements, in the same method. Most of those were relaxed by a learned potential and then loosely by DFT, which in a few left the potential's cell as it was.", "In our tests the cohesive energies of 22 transition metals missed by 0.4 eV per atom on average, and a compound carries its elements' errors in proportion.", "The states at the Fermi level are averaged over about 0.1 eV.", "The formation energy is relative to fcc Ca, hcp Mg and fcc Au.", "Our list of phases has no other structure of this formula, so none was compared."], "structure": {"cell": {"a": 5.904, "c": 6.179}, "sites": [["Ca", "2d", "1/3", "2/3", 0.1469], ["Mg", "1a", 0, 0, 0], ["Au", "6i", 0.1748, 0.8252, 0.6825]], "relaxed_in": "r²SCAN", "before_relaxation": {"source": "a calculated one from the Alexandria database", "space_group": "P-3m1", "cell": {"a": 6.073, "c": 6.031}, "sites": [["Ca", "2d", "1/3", "2/3", 0.1571], ["Mg", "1a", 0, 0, 0], ["Au", "6i", 0.1771, 0.8229, 0.683]]}}, "values": {"formation_energy_eV_per_atom": -0.605, "energy_above_hull_meV_per_atom": 69, "cohesive_energy_eV_per_atom": 3.54, "band_gap_eV": 0.0, "states_at_fermi_level_per_eV_per_atom": 0.31, "unenhanced_sommerfeld_coefficient_mJ_per_K2_per_mol_of_atoms": 0.72, "density_g_per_cm3": 11.45, "volume_Å3_per_atom": 20.72, "magnetic_order": "none", "formation_energy_with_spin_orbit_eV_per_atom": -0.609, "band_gap_with_spin_orbit_eV": 0.0, "states_at_fermi_level_with_spin_orbit_per_eV_per_atom": 0.28, "dimensions_of_bonding": 3, "is_polar": false, "nearest_neighbours_Å": {"Mg–Au": 2.65, "Ca–Au": 3.14}, "neighbours": {"Ca": "12 Au (6 at 3.14, 3 at 3.30 and 3 at 3.68 Å), 3 Mg at 3.53 Å and 3 Ca at 3.86 Å", "Mg": "6 Au at 2.65 Å and 6 Ca at 3.53 Å [distorted icosahedron]", "Au": "1 Mg at 2.65 Å, 6 Au (2 at 2.81, 2 at 2.88 and 2 at 3.10 Å) and 4 Ca (2 at 3.14, 1 at 3.30 and 1 at 3.68 Å)"}, "lowest_mixture_of_other_formulas": [{"formula": "CaAu2", "space_group": "Imma", "share_of_atoms": 0.417, "formation_energy_eV_per_atom": -0.763, "structure_is_from": "the Materials Project"}, {"formula": "Ca2Mg3Au9", "space_group": "C222", "share_of_atoms": 0.389, "formation_energy_eV_per_atom": -0.629, "structure_is_by_analogy": true}, {"formula": "CaMgAu5", "space_group": "I-4m2", "share_of_atoms": 0.194, "formation_energy_eV_per_atom": -0.572, "structure_is_from": "our own calculations"}], "energy_above_that_mixture_meV_per_atom": 69}, "notes_on_the_results": {"notes": ["No lower state came from starting with parallel spins."]}, "run_times": {"relaxation_and_ground_state": ["The learned potential PET-MAD, first guess at the structure, which DFT may not use (9 atoms): 20 s on 4 vCPUs (AMD EPYC).", "r²SCAN single point, 5 runs (9 atoms): from 8 s (180 k-points, light settings) to 17 s (576 k-points) on 4 vCPUs (AMD EPYC), summing to 59 s.", "r²SCAN relaxation (9 atoms, 180 k-points, 6 steps): 24 s on 4 vCPUs (AMD EPYC).", "r²SCAN relaxation (9 atoms, 576 k-points, 7 steps): 18 s on 16 vCPUs (AMD EPYC).", "r²SCAN single point with band energies (9 atoms, 336 k-points, bands at 131 k-points): 11 s on 16 vCPUs (AMD EPYC).", "r²SCAN single point with density of states (9 atoms, 5×5×5 k-mesh, 10×10×10 k-mesh for the density of states): 19 s on 4 vCPUs (AMD EPYC).", "r²SCAN+SOC single point with density of states (9 atoms, 5×5×5 k-mesh, 10×10×10 k-mesh for the density of states): 26 s on 16 vCPUs (AMD EPYC).", "Together these used 23 vCPU-minutes."]}}